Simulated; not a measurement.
{"formula": "SrPbO3", "space_group": "Pnma", "property": "relaxed structure and ground state", "method": {"name": "r²SCAN+D3", "program": "dft", "in_general": "The crystal is relaxed with density functional theory in a plane-wave PAW code, using r²SCAN+D3, with spin. That is r²SCAN, a meta-GGA functional, with the D3(BJ) correction for dispersion forces. DFT starts from a learned potential's guess (PET-MAD or PET-OMat) where that lies near the starting structure, and from the starting structure too where the guess goes far. A few collinear magnetic orders are tried wherever a moment survives, and the relaxation keeps the starting symmetry unless such an order lowers it. All this is at 0 K, for perfectly ordered crystals, without zero-point energy, spin–orbit coupling or a Hubbard U. D3 adds an attraction between pairs of atoms, whose strength goes by their elements and their numbers of neighbours. It is used with Becke–Johnson damping and without its three-body term. D4 has one, but its pair terms differ too, since they depend on charges and have other fitted numbers. In the binding between layers, chains or molecules, that difference outweighed the triples in about half of 38 crystals that we compared. For some elements the pairs' strength can change abruptly with the number of neighbours, which put steps of up to 75 meV per atom in the energies of their measured crystals as we scaled the cells. Such steps turned up with Cr, Mn, Fe, Co, Ni, Ge, Mo, Tc, Ru, Pd, In, Sn, W, Re, Tl and Pb, though seldom with some of them."}, "notes": ["The dispersion term of r²SCAN+D3 can change abruptly with an atom's number of neighbours. As we scaled measured crystals' cells, this put steps of up to 6 meV per atom in the energies of some with Pb. We didn't check this crystal or its elements' references for such a step. One could make its cell and energy wrong."], "structure": {"cell": {"a": 5.994, "b": 8.327, "c": 5.856}, "sites": [["Sr", "4c", 0.0494, 0.25, 0.4874], ["Pb", "4a", 0, 0, 0], ["O", "4c", 0.4641, 0.25, 0.5973], ["O", "8d", 0.2041, 0.5511, 0.7011]], "relaxed_in": "r²SCAN+D3", "starting_structure": "a measured one from the Crystallography Open Database", "before_relaxation": {"space_group": "Pnma", "cell": {"a": 5.964, "b": 8.32, "c": 5.86}, "sites": [["Sr", "4c", 0.0453, 0.25, 0.4879], ["Pb", "4a", 0, 0, 0], ["O", "4c", 0.4654, 0.25, 0.6129], ["O", "8d", 0.204, 0.553, 0.7046]]}}, "values": {"volume_Å3_per_atom": 14.62, "density_g_per_cm3": 7.79, "formation_energy_eV_per_atom": -1.987, "band_gap_eV": 1.03, "least_direct_gap_eV": 1.03, "magnetic_order": "none"}, "measured": ["Measured at an unlisted temperature: a = 5.964 Å, b = 8.320 Å and c = 5.860 Å (Zeitschrift für Naturforschung B 30, 277, 1975; COD 2002889). The relaxed volume is 0.5% larger. In the measured cell, the relaxed fractional coordinates put every atom within 0.10 Å of its measured place."], "notes_on_the_results": {"notes": ["Relaxed SrPbO₃: space group Pnma, 20 atoms in the primitive cell, 14.62 Å³ per atom, 7.79 g/cm³", "Neighbours: Sr has 8 O at 2.48 to 2.95 Å [1 more O at 3.46 Å]. Pb has 6 O (4 at 2.17 and 2 at 2.18 Å) [PbO₆ octahedron]. O1 has 2 Pb at 2.17 Å (147° apart) and 2 Sr at 2.48 and 2.57 Å. O2 has 2 Pb at 2.17 and 2.18 Å (149° apart) and 3 Sr (1 at 2.50, 1 at 2.78 and 1 at 2.95 Å). The shortest Sr–Pb distance is 3.41 Å.", "Formation energy: −1.987 eV per atom, from fcc Sr (space group Fm-3m, ferromagnetic in r²SCAN+D3, unlike the real metal; the moments lower it by about 8 meV per atom), fcc Pb (space group Fm-3m) and O₂ molecules.", "Magnetism: no moments survive from a start with parallel spins.", "Band gap (r²SCAN+D3): 1.03 eV, direct, at Γ."]}, "run_times": {"this_calculation": ["r²SCAN+D3 single point, 2 runs (20 atoms): 18 s (150 k-points) and 20 s (36 k-points, spin-polarised) on 4 vCPUs (Intel Xeon).", "r²SCAN+D3 relaxation (20 atoms, 36 k-points, 6 steps): 14 s on 16 vCPUs (AMD EPYC).", "r²SCAN+D3 single point with band energies (20 atoms, 36 k-points, bands at 72 k-points): 13 s on 16 vCPUs (AMD EPYC).", "r²SCAN+D3 single point with band energies (20 atoms, 36 k-points, bands at 18 k-points): 14 s on 4 vCPUs (Intel Xeon).", "s-dftd3, D3 dispersion energies at several volumes (20 atoms): 1 s on 4 vCPUs (AMD EPYC).", "Together these used 11 vCPU-minutes."]}}